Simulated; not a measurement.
{"formula": "Li2BaCaP2", "space_group": "P-3m1", "property": "band gap", "method": {"name": "HSE06, without phonons or spin–orbit coupling, but for the values that name the coupling", "program": "dft", "known_error": "In our tests on 150 semiconductors to which it gave 1 to 4 eV, HSE06 missed the measured gap by 0.3 eV on average, and was up to about 1 eV too narrow in ionic ones."}, "structure": {"cell": {"a": 4.421, "c": 7.825}, "sites": [["Li", "2d", "1/3", "2/3", 0.3202], ["Ba", "1a", 0, 0, 0], ["Ca", "1b", 0, 0, 0.5], ["P", "2d", "1/3", "2/3", 0.7155]], "relaxed_in": "r²SCAN", "starting_structure": "a calculated one from the Alexandria database"}, "values": {"band_gap_eV": 1.37, "gap_type": "indirect", "valence_top_at": "Γ", "conduction_bottom_at": "M", "least_direct_gap_eV": 1.72, "least_direct_gap_at": "Γ", "band_gap_with_spin_orbit_eV": 1.37}, "ground_state": {"method": "r²SCAN", "program": "dft", "energy_above_hull_meV_per_atom": 5, "band_gap_eV": 1.06, "magnetic_order": "none"}, "notes_on_the_results": {"notes": ["Spin–orbit coupling doesn't change the gap in r²SCAN on this structure, and so is taken not to change HSE06's."]}, "run_times": {"this_property": ["HSE06 single point (6 atoms, 144 k-points): 11 s on 16 vCPUs (Intel Xeon).", "r²SCAN+SOC single point with band energies (6 atoms, 75 k-points, with a search for the band edges over many further k-points): 6 s on 16 vCPUs (Intel Xeon).", "Together these used 4.5 vCPU-minutes.", "Of these, the runs added for a study of the band edges with spin–orbit coupling (methods run: r²SCAN+SOC) used 96 vCPU-seconds.", "A calculation may also rest on runs that weren't added for it."]}}